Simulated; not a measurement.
{"formula": "Rb3Mg2PaO6", "space_group": "C2/m", "property": "relaxed structure and formation energy", "method": {"name": "r²SCAN", "program": "dft", "known_error": "On compounds of Pa to Cm in our tests, with or without rVV10, it missed over 50 measured formation enthalpies by 0.07 to 0.08 eV per atom and 147 volumes by 2.2% on average. Its competing phases and elements may have used any of our builds. Put on one zero, their energies agreed within 0.13 meV per atom in nine of ten, but about one magnetic run in fifty ended in another state."}, "notes": ["The values with spin–orbit coupling rest on a further run, with no atom moved. All the others leave it out. With Pa to Cm we haven't tested the coupling's effect on the formation energy against measurement, and it can differ much between functionals and between programs.", "The hull is built from a list of measured and predicted phases of these elements, in the same method. Most of those were relaxed by a learned potential and then loosely by DFT, which in a few left the potential's cell as it was.", "In our tests the cohesive energies of Th to Cm missed by up to 1 eV per atom.", "A label such as Rb1 counts that element's sites, in the structure's order.", "The formation energy is relative to bcc Rb, hcp Mg, tetragonal Pa and O₂ molecules.", "Our list of phases has no other structure of this formula, so none was compared.", "Few compounds of Pa have been made, so a missing competing phase is likelier than usual.", "Protactinium has no stable isotope, so this crystal is radioactive.", "Where empty 5f levels set the gap, that in r²SCAN can be far narrower than a hybrid functional's, and we haven't tested it against measurement.", "With spin–orbit coupling a gap in r²SCAN is usually too narrow, so it needn't be nearer the real one than the gap without."], "values": {"formation_energy_eV_per_atom": -2.615, "energy_above_hull_meV_per_atom": 126, "cohesive_energy_eV_per_atom": 5.04, "band_gap_eV": 3.6, "gap_is_direct": false, "least_direct_gap_eV": 3.69, "density_g_per_cm3": 5.72, "volume_Å3_per_atom": 15.3, "magnetic_order": "none", "formation_energy_with_spin_orbit_eV_per_atom": -2.625, "band_gap_with_spin_orbit_eV": 3.39, "least_direct_gap_with_spin_orbit_eV": 3.5, "dimensions_of_bonding": 3, "is_polar": false, "nearest_neighbours_Å": {"Mg–O": 2.2, "Pa–O": 2.2, "Rb–O": 2.83}, "neighbours": {"Rb1": "6 O at 2.85 Å", "Rb2": "6 O (2 at 2.83, 2 at 2.85 and 2 at 2.88 Å)", "Mg": "6 O (2 at 2.20, 2 at 2.21 and 2 at 2.22 Å) [MgO₆ octahedron, angles 82 to 97°]", "Pa": "6 O at 2.20 Å [PaO₆ octahedron, angles 83 to 97°]", "O1": "1 Pa at 2.20 Å, 2 Mg at 2.22 Å and 3 Rb (1 at 2.85 and 2 at 2.88 Å)", "O2": "1 Pa at 2.20 Å, 2 Mg at 2.20 and 2.21 Å and 3 Rb (1 at 2.83 and 2 at 2.85 Å)"}, "shortest_distances_of_other_pairs_Å": {"Rb–Rb": 3.25, "Mg–Mg": 3.31, "Mg–Pa": 3.31, "Rb–Mg": 3.72, "Rb–Pa": 3.75}, "lowest_mixture_of_other_formulas": [{"formula": "Rb3PaO4", "space_group": "P2/c", "share_of_atoms": 0.667, "formation_energy_eV_per_atom": -2.624, "structure_is_by_analogy": true}, {"formula": "MgO", "space_group": "Fm-3m", "share_of_atoms": 0.333, "formation_energy_eV_per_atom": -2.973, "structure_is_from": "the Materials Project"}], "energy_above_that_mixture_meV_per_atom": 126}, "structure": {"cell": {"a": 5.726, "b": 9.944, "c": 6.719, "beta": 106.35}, "sites": [["Rb", "2a", 0, 0, 0], ["Rb", "4g", 0, 0.3271, 0], ["Mg", "4h", 0, 0.1667, 0.5], ["Pa", "2d", 0, 0.5, 0.5], ["O", "4i", 0.226, 0, 0.673], ["O", "8j", 0.2234, 0.3342, 0.6708]], "relaxed_in": "r²SCAN", "before_relaxation": {"source": "a guess, made by putting other elements into a structure that a learned potential had relaxed, and scaling its cell", "space_group": "C2/m", "cell": {"a": 6.017, "b": 10.411, "c": 6.405, "beta": 108.37}, "sites": [["Rb", "2a", 0, 0, 0], ["Rb", "4g", 0, 0.3285, 0], ["Mg", "4h", 0, 0.1664, 0.5], ["Pa", "2d", 0, 0.5, 0.5], ["O", "4i", 0.2499, 0, 0.7028], ["O", "8j", 0.2273, 0.3407, 0.7039]]}}, "notes_on_the_results": {"notes": ["DFT reaches this structure both by itself and after a learned potential has taken the relaxation's first steps. No distortion of lower symmetry was looked for, except any that an order of spins or orbitals brings, so the crystal may be unstable against one.", "Through its 6 O, Mg shares edges with 3 Mg and 3 Pa. Through its 6 O, Pa shares edges with 6 Mg. That count leaves out Rb.", "No moments survive from a start with parallel spins.", "The band gap is indirect, from the zone-boundary point k = (0, 1, 0) to the zone-boundary point k = (0, 1, 0.5). The least direct gap lies at the zone-boundary point k = (0.5, 0.5, 0). Here k is in the reciprocal axes of the conventional cell."]}, "run_times": {"relaxation_and_ground_state": ["The learned potential PET-MAD, first guess at the structure, which DFT may not use (12 atoms): 14 s on 4 vCPUs (AMD EPYC).", "r²SCAN single point, 4 runs (12 atoms): from 10 s (40 k-points) to 29 s (245 k-points) on 4 vCPUs (Intel Xeon), summing to 76 s.", "r²SCAN relaxation, 2 runs (12 atoms): 19 s (48 k-points, 5 steps) and 20 s (32 k-points, 6 steps) on 4 vCPUs (Intel Xeon).", "r²SCAN single point with band energies (12 atoms, 48 k-points, bands at 120 k-points): 9 s on 16 vCPUs (Intel Xeon).", "r²SCAN single point with band energies (12 atoms, 48 k-points, bands at 55 k-points): 18 s on 4 vCPUs (Intel Xeon).", "r²SCAN+SOC single point with band energies, 2 runs (12 atoms, 40 k-points): 9 s (bands at 10 k-points) and 14 s (with a search for the band edges over many further k-points) on 16 vCPUs (Intel Xeon).", "Together these used 18 vCPU-minutes."]}}